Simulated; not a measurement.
{"formula": "ZrRh", "space_group": "Pnma", "property": "relaxed structure and formation energy", "method": {"name": "r²SCAN", "program": "dft", "known_error": "On alloys and other crystals with few anions or none in our tests, it missed measured formation enthalpies by 0.05 eV per atom and volumes by 1.5% on average."}, "notes": ["A learned potential took the relaxation's first steps, and DFT finished it. No distortion of lower symmetry was looked for, except any that an order of spins or orbitals brings, so the crystal may be unstable against one.", "The hull is built from a list of measured and predicted phases of these elements, in the same method. Most of those were relaxed by a learned potential and then loosely by DFT, which in a few left the potential's cell as it was.", "In our tests the cohesive energies of 22 transition metals missed by 0.4 eV per atom on average, and a compound carries its elements' errors in proportion.", "The states at the Fermi level are averaged over about 0.1 eV.", "The formation energy is relative to ω-Zr (lower in r²SCAN than its usual form) and fcc Rh."], "values": {"formation_energy_eV_per_atom": -0.871, "energy_above_hull_meV_per_atom": 0, "cohesive_energy_eV_per_atom": 6.44, "band_gap_eV": 0.0, "states_at_fermi_level_per_eV_per_atom": 0.41, "unenhanced_sommerfeld_coefficient_mJ_per_K2_per_mol_of_atoms": 0.97, "density_g_per_cm3": 8.91, "volume_Å3_per_atom": 18.09, "magnetic_order": "none", "dimensions_of_bonding": 3, "is_polar": false, "nearest_neighbours_Å": {"Zr–Rh": 2.6}, "neighbours": {"Zr": "7 Rh at 2.60 to 2.90 Å and 8 Zr (2 at 3.28, 2 at 3.45 and 4 at 3.57 Å)", "Rh": "7 Zr at 2.60 to 2.90 Å and 4 Rh (2 at 2.92 and 2 at 3.19 Å)"}, "lowest_mixture_of_other_formulas": [{"formula": "Zr3Rh4", "space_group": "R-3", "share_of_atoms": 0.636, "formation_energy_eV_per_atom": -0.875, "structure_is_from": "Alexandria"}, {"formula": "Zr5Rh3", "space_group": "P6_3/mcm", "share_of_atoms": 0.364, "formation_energy_eV_per_atom": -0.642, "structure_is_by_analogy": true}], "energy_above_that_mixture_meV_per_atom": -81}, "measured": ["Measured on RhZr (phase not stated): band gap 0 eV (a metal, no gap).", "Measured: volume 19.66 Å³/atom (diffraction)."], "structure": {"cell": {"a": 6.147, "b": 4.474, "c": 5.261}, "sites": [["Zr", "4c", 0.1763, 0.25, 0.141], ["Rh", "4c", 0.0466, 0.25, 0.6701]], "relaxed_in": "r²SCAN", "before_relaxation": {"source": "a calculated one from the Materials Project", "space_group": "Pnma", "cell": {"a": 6.159, "b": 4.47, "c": 5.266}, "sites": [["Zr", "4c", 0.1769, 0.25, 0.1415], ["Rh", "4c", 0.046, 0.25, 0.67]]}}, "notes_on_the_results": {"notes": ["Another structure of this formula, one from the Materials Project in space group Cmcm, lies 1 meV per atom above the crystal, which counts as a tie, and has nearly the same volume.", "The relaxed crystal is itself among the listed phases, one from the Materials Project, and the Materials Project or the COD lists a sample in its space group.", "No lower state came from starting with parallel spins."]}, "run_times": {"relaxation_and_ground_state": ["r²SCAN single point, 5 runs (8 atoms): from 7 s (240 k-points, light settings) to 57 s (240 k-points, spin-polarised, light settings) on 4 vCPUs, summing to 1.8 min.", "r²SCAN relaxation (8 atoms, 240 k-points, 7 steps): 9 s on one H100 GPU.", "r²SCAN single point with band energies (8 atoms, 300 k-points, bands at 266 k-points): 53 s on 4 vCPUs (Intel Xeon Platinum 8375C).", "Together these used 11 vCPU-minutes and 9 s of an H100."]}}